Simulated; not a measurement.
{"formula": "K2PtH6", "space_group": "Fm-3m", "property": "infrared spectrum", "method": {"name": "r²SCAN, from the harmonic vibrations at Γ and the Born charges", "program": "dft", "known_error": "In our tests of r²SCAN on 200 measured infrared and Raman lines of 41 crystals, half of the frequencies were within 1.6% and nine in ten within 7%, soft ones worst, but no intensity was compared with a measurement."}, "notes": ["By symmetry, the optical modes are A1g + Eg + 2T2g, seen in Raman spectra alone; 3T1u, seen in infrared spectra alone; and T1g + T2u, seen in neither.", "Only a few kinds of bond are examined in naming a mode's motion, so it may also stretch others.", "The lines are at their harmonic, transverse frequencies. Stability away from Γ wasn't calculated. Intensities are areas, averaged over directions and for a mole of the formula as it's written. A relative one has the largest as 100, and is null where symmetry forbids the line. Only the main shares of the kinetic energy are given.", "The values leave out spin–orbit coupling.", "The remaining notes are on the crystal's structure and ground state.", "The gap in r²SCAN is typically 20 to 30% too narrow, by our tests.", "With spin–orbit coupling a gap in r²SCAN is usually too narrow, so it needn't be nearer the real one than the gap without."], "values": {"infrared_active_lines": 3, "strongest_line_cm-1": 1744, "its_intensity_km_per_mol": 5510, "total_intensity_km_per_mol": 5872, "highest_polar_longitudinal_frequency_cm-1": 1817, "lines": [{"frequency_cm-1": 115, "symmetry": "T1u", "relative_intensity": 4, "raman_active": false, "kinetic_energy": "K 72%, Pt 28%"}, {"frequency_cm-1": 120, "symmetry": "T2g", "relative_intensity": null, "raman_active": true, "kinetic_energy": "K 100%"}, {"frequency_cm-1": 366, "symmetry": "T1g", "relative_intensity": null, "raman_active": false, "kinetic_energy": "H 100%", "motion": "turns PtH₆ groups"}, {"frequency_cm-1": 827, "symmetry": "T2g", "relative_intensity": null, "raman_active": true, "kinetic_energy": "H 100%", "motion": "bends PtH₆ groups"}, {"frequency_cm-1": 853, "symmetry": "T2u", "relative_intensity": null, "raman_active": false, "kinetic_energy": "H 100%", "motion": "bends PtH₆ groups"}, {"frequency_cm-1": 903, "symmetry": "T1u", "relative_intensity": 2, "raman_active": false, "kinetic_energy": "H 99%", "motion": "bends PtH₆ groups"}, {"frequency_cm-1": 1744, "symmetry": "T1u", "relative_intensity": 100, "raman_active": false, "kinetic_energy": "H 99%", "motion": "stretches Pt–H antisymmetrically"}, {"frequency_cm-1": 2131, "symmetry": "Eg", "relative_intensity": null, "raman_active": true, "kinetic_energy": "H 100%", "motion": "stretches Pt–H antisymmetrically"}, {"frequency_cm-1": 2136, "symmetry": "A1g", "relative_intensity": null, "raman_active": true, "kinetic_energy": "H 100%", "motion": "stretches Pt–H symmetrically"}]}, "structure": {"cell": {"a": 8.114}, "sites": [["K", "8c", 0.25, 0.25, 0.25], ["Pt", "4a", 0, 0, 0], ["H", "24e", 0.2021, 0, 0]], "relaxed_in": "r²SCAN", "starting_structure": "a calculated one from the Materials Project"}, "ground_state": {"method": "r²SCAN", "program": "dft", "energy_above_hull_meV_per_atom": 0, "magnetic_order": "none"}, "notes_on_the_results": {"notes": ["The Born charges, as means over directions and each element's atoms, are 1.06 for K, −0.42 for Pt and −0.28 for H. A line's dipole needn't follow from the mean Born charges, since their principal values run from −0.99 to 0.07 for H. A flat surface's strongest phonon polariton, at which the permittivity is −1, lies at 1798 cm⁻¹."]}, "run_times": {"this_property": ["r²SCAN DFPT Γ-point phonons, permittivity and Born charges with their ground state (9 atoms, 4×4×4 k-mesh, further k-points of its own for the field's response): 22 s on 4 vCPUs (AMD EPYC)."]}}